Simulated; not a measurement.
{"formula": "Ba3Cu2O5", "space_group": "Immm", "property": "surface energy and band edges", "of": {"face": "(0 0 1)", "termination": "BaO, with CuO at 1.90 Å beneath it as cut"}, "method": {"name": "r²SCAN on a slab, with HSE06 for the band edges that are marked so", "program": "dft", "known_error": "Magnets with a gap are untested, and on ten faces of other crystals ionisation energies were on average 0.8 eV too low in r²SCAN and 0.4 eV off in HSE06, and up to 1.7 and 1.1 too low."}, "notes": ["The slab was started in the crystal's magnetic order, and no other was tried at the face.", "The moments are sizes, for each element's outermost atoms, however deep those lie. Each is within a sphere whose radius is about 0.4 of its atom's shortest bond, so a change in that bond at the face changes the value by that alone.", "The cut breaks 12.9 Ba–O (2.73 Å) bonds per nm², for the two new faces together.", "The slab's atoms weren't shaken in DFT, so any distortion that orders the orbitals at the face may have been missed. In our tests with a U on six faces whose ions have a choice of orbitals, shaking lowered two surface energies, by 12 and 23%.", "The slab is bare and stoichiometric. A learned potential (PET-OMat) chose its cut and starting positions, from which r²SCAN relaxed it, with its middle held. A reconstruction may have been missed.", "The remaining notes are on the crystal's structure and ground state.", "r²SCAN can choose the wrong magnetic order, or give one to a crystal that really has none."], "caution": "The crystal's structure or ground state is in some doubt; see the notes after the results.", "values": {"surface_energy_J_per_m2": 0.44, "ionisation_energy_eV": 2.28, "electron_affinity_eV": 1.38, "ionisation_energy_hse06_eV": 3.26, "electron_affinity_hse06_eV": 0.98, "gap_at_face_eV": 0.9, "tensile_surface_stress_averaged_over_directions_N_per_m": 1.8, "outer_atoms_move_out_from_slab_middle_A": {"Ba": 0.02, "O": -0.02}, "moment_within_spheres_of_topmost_atoms_μB": {"Cu": 0.43}, "their_moment_within_spheres_in_the_crystal_μB": {"Cu": 0.44}}, "structure": {"cell": {"a": 3.806, "b": 4.063, "c": 21.003}, "sites": [["Ba", "2a", 0, 0, 0], ["Ba", "4i", 0, 0, 0.1845], ["Cu", "4i", 0, 0, 0.4065], ["O", "2c", 0.5, 0.5, 0], ["O", "4i", 0, 0, 0.3147], ["O", "4j", 0.5, 0, 0.095]], "relaxed_in": "r²SCAN", "starting_structure": "a calculated one, made by putting other elements into a structure from the Materials Project or the Crystallography Open Database and relaxing it with the learned potential PET-OMat", "slab": {"atoms": 40, "thickness_A": 21.0, "surface_cell": {"a": 5.57, "b": 5.57, "gamma": 86.3}}}, "ground_state": {"method": "r²SCAN", "program": "dft", "energy_above_hull_meV_per_atom": 26, "magnetic_order": "antiferromagnetic"}, "notes_on_the_results": {"notes": ["The remaining notes are on the crystal's structure and ground state.", "Without a U, the gap in r²SCAN of a compound with moments on an open d shell can be several times too narrow."]}, "run_times": {"this_property": ["The learned potential PET-OMat, first guess at the structure, which DFT may not use (20 atoms): 9 s on 4 vCPUs (Intel Xeon).", "The learned potential PET-OMat, screening and relaxations of candidate slabs, 4 runs: from 94 s (at most 96 atoms, 1 face) to 6.2 min (at most 200 atoms, 4 faces) on 16 vCPUs (AMD EPYC), summing to 14 min.", "r²SCAN relaxation in a fixed cell (20 atoms, 16 k-points, spin-polarised, cell with vacuum, 3 steps): 28 s on 4 vCPUs (Intel Xeon 6975P-C).", "r²SCAN single point, 12 runs (spin-polarised, cell with vacuum): from 42 s (40 atoms, 6 k-points) to 11 min (120 atoms, 12 k-points) on 16 vCPUs (Intel Xeon), summing to 42 min.", "r²SCAN single point, 4 runs (spin-polarised): from 33 s (20 atoms, 9 k-points, cell with vacuum) to 1.9 min (40 atoms, 84 k-points) on 4 vCPUs, summing to 5.5 min.", "r²SCAN single point (20 atoms, 126 k-points, spin-polarised): 3 s on one H100 GPU.", "r²SCAN relaxation in a fixed cell, 7 runs (spin-polarised, cell with vacuum): from 19 s (40 atoms, 16 k-points, 3 steps) to 11 min (120 atoms, 8 k-points, 6 steps) on 16 vCPUs, summing to 44 min.", "r²SCAN single point with band energies, 5 runs (spin-polarised): from 21 s (20 atoms, 80 k-points, bands at 1 k-point) to 22 min (120 atoms, 12 k-points, bands at 14 k-points, cell with vacuum) on 16 vCPUs (Intel Xeon), summing to 43 min.", "r²SCAN single point with band energies (20 atoms, 20 k-points, bands at 1 k-point, spin-polarised): 26 s on 4 vCPUs (Intel Xeon).", "HSE06 single point with band energies (20 atoms, 20 k-points, bands at 6 k-points, spin-polarised): 93 s on 16 vCPUs (Intel Xeon).", "HSE06 single point, 4 runs (spin-polarised, cell with vacuum): from 65 s (20 atoms, 9 k-points) to 17 min (60 atoms, 6 k-points) on 16 vCPUs (Intel Xeon), summing to 39 min.", "Together these used 49 vCPU-hours and 3 s of an H100.", "These runs were for 4 cuts of its faces together."]}}